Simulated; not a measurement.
{"formula": "BaAu3As3", "space_group": "Pm-3n", "property": "electric field gradients and quadrupole couplings", "method": {"name": "r²SCAN+rVV10", "program": "dft", "known_error": "These runs use's own PAW data, which differ from the ground state's."}, "notes": ["The gradients are for atoms at rest. Vzz is the tensor's principal value of largest size. A coupling is the size of eQVzz/h, for the isotope's tabulated quadrupole moment Q (Stone, IAEA, INDC(NDS)-0833, 2021).", "Spin–orbit coupling is left out, which can move the gradients at and beside Au. In our tests it moved some heavy elements' by next to nothing, and Bi's in Bi₂Se₃ by over half."], "caution": "Some of these results are doubtful; see the notes after them.", "structure": {"cell": {"a": 7.082}, "sites": [["Ba", "2a", 0, 0, 0], ["Au", "6c", 0.25, 0, 0.5], ["As", "6d", 0.25, 0.5, 0]], "relaxed_in": "r²SCAN+rVV10", "starting_structure": "a calculated one from the Alexandria database"}, "values": {"sites": {"Ba": {"Vzz_1e21_V_per_m2": 0.0}, "Au": {"Vzz_1e21_V_per_m2": 6.87, "asymmetry": 0.0, "Vzz_axis": "along ⟨100⟩", "isotope": "197Au", "quadrupole_coupling_size_MHz": 90.9, "highest_NQR_line_MHz": 45.4}, "As": {"Vzz_1e21_V_per_m2": 9.83, "asymmetry": 0.0, "isotope": "75As", "quadrupole_coupling_size_MHz": 73.9, "highest_NQR_line_MHz": 36.9}}}, "ground_state": {"method": "r²SCAN+rVV10", "program": "dft", "energy_above_hull_meV_per_atom": 133, "magnetic_order": "none"}, "notes_on_the_results": {"notes": ["At Au, a coarser mesh of k-points changes the gradient by 7%.", "Among the atoms of Au, Vzz lies along 3 different directions.", "By Löwdin's projections in the DFT code, Au's d orbitals hold 9.55 electrons, and dxy + dx²−y² − (dxz + dyz)/2 − dz² is +0.06, with z along the axis of Vzz. These counts move charge from anions to cations, so they compare only between sites with like neighbours, and to about 0.03 electron. A positive imbalance makes Vzz more positive, but uneven p orbitals, which aren't counted, often outweigh it.", "The gradient at Au is less sure than the known error says. Those of linear gold(I) were 11 to 38% too small, and those of square-planar gold(III) up to 1.9 mm/s off, most of all where the measured one is near zero.", "At As, a coarser mesh of k-points may change the gradient by up to a quarter, or by 0.04 × 10²¹ V/m² where it is small."]}, "run_times": {"this_property": ["r²SCAN+rVV10 single point with electric field gradients (14 atoms, 9×9×9 k-mesh): 21 s on 4 vCPUs (Intel Xeon).", "r²SCAN+rVV10 single point with electric field gradients on a coarser k-mesh as a check (14 atoms, 256 k-points): 37 s on 4 vCPUs (Intel Xeon).", "r²SCAN+rVV10 single point (14 atoms, 256 k-points): 52 s on 4 vCPUs (Intel Xeon).", "Together these used 7.3 vCPU-minutes."]}}